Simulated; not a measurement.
{"formula": "Mg2Ni3Si", "space_group": "R-3m", "property": "relaxed structure and formation energy", "method": {"name": "r²SCAN", "program": "dft", "known_error": "On alloys and other crystals with few anions or none in our tests, it missed measured formation enthalpies by 0.05 eV per atom and volumes by 1.5% on average."}, "notes": ["A learned potential took the relaxation's first steps, and DFT finished it. No distortion of lower symmetry was looked for, except any that an order of spins or orbitals brings, so the crystal may be unstable against one.", "The hull is built from a list of measured and predicted phases of these elements, in the same method. Most of those were relaxed by a learned potential and then loosely by DFT, which in a few left the potential's cell as it was.", "In our tests the cohesive energies of 22 transition metals missed by 0.4 eV per atom on average, and a compound carries its elements' errors in proportion.", "The states at the Fermi level are averaged over about 0.1 eV.", "The formation energy is relative to hcp Mg, ferromagnetic fcc Ni and diamond Si.", "Our list of phases has no other structure of this formula, so none was compared."], "structure": {"cell": {"a": 4.947, "c": 10.98}, "sites": [["Mg", "6c", 0, 0, 0.3747], ["Ni", "9d", 0.5, 0, 0.5], ["Si", "3a", 0, 0, 0]], "relaxed_in": "r²SCAN", "before_relaxation": {"source": "a calculated one from the Materials Project", "space_group": "R-3m", "cell": {"a": 4.949, "c": 10.965}, "sites": [["Mg", "6c", 0, 0, 0.3747], ["Ni", "9d", 0.5, 0, 0.5], ["Si", "3a", 0, 0, 0]]}}, "values": {"formation_energy_eV_per_atom": -0.444, "energy_above_hull_meV_per_atom": 0, "cohesive_energy_eV_per_atom": 4.12, "band_gap_eV": 0.0, "states_at_fermi_level_per_eV_per_atom": 0.37, "unenhanced_sommerfeld_coefficient_mJ_per_K2_per_mol_of_atoms": 0.87, "density_g_per_cm3": 5.41, "volume_Å3_per_atom": 12.93, "magnetic_order": "none", "dimensions_of_bonding": 3, "is_polar": false, "nearest_neighbours_Å": {"Ni–Si": 2.32, "Mg–Ni": 2.69}, "neighbours": {"Mg": "9 Ni (3 at 2.69 and 6 at 2.83 Å), 4 Mg (1 at 2.75 and 3 at 3.00 Å) and 3 Si at 2.89 Å", "Ni": "2 Si at 2.32 Å, 4 Ni at 2.47 Å and 6 Mg (2 at 2.69 and 4 at 2.83 Å)", "Si": "6 Ni at 2.32 Å and 6 Mg at 2.89 Å [icosahedron]"}, "lowest_mixture_of_other_formulas": [{"formula": "Mg6Ni16Si7", "space_group": "Fm-3m", "share_of_atoms": 0.691, "formation_energy_eV_per_atom": -0.534, "structure_is_from": "the Materials Project"}, {"formula": "Mg2Ni", "space_group": "P6_222", "share_of_atoms": 0.262, "formation_energy_eV_per_atom": -0.123, "structure_is_from": "the Materials Project"}, {"formula": "MgNi2", "space_group": "P6_3/mmc", "share_of_atoms": 0.048, "formation_energy_eV_per_atom": -0.167, "structure_is_from": "the Materials Project"}], "energy_above_that_mixture_meV_per_atom": -35}, "notes_on_the_results": {"notes": ["The relaxed crystal is itself among the listed phases, one from the Materials Project, and the Materials Project or the COD lists a sample in its space group.", "No lower state came from starting with parallel spins."]}, "run_times": {"relaxation_and_ground_state": ["r²SCAN single point, 5 runs (6 atoms): from 6 s (484 k-points, light settings) to 45 s (484 k-points, spin-polarised, light settings) on 4 vCPUs (Intel Xeon), summing to 1.8 min.", "r²SCAN relaxation (6 atoms, 8×8×8 k-mesh, 5 steps): 13 s on 4 vCPUs (AMD EPYC).", "r²SCAN single point with band energies (6 atoms, 676 k-points, bands at 288 k-points): 8 s on 4 vCPUs (AMD EPYC).", "Together these used 8.7 vCPU-minutes."]}}